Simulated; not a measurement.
{"formula": "SrZn2As2", "space_group": "P-3m1", "property": "Seebeck coefficient against doping and temperature", "of": {"carriers": "holes"}, "method": {"name": "Boltzmann equation at a constant relaxation time, on r²SCAN's bands with spin–orbit coupling", "program": "The DFT code and BoltzTraP2 26.3.1", "known_error": "In our tests on 18 doped crystals with gaps under 1 eV in r²SCAN, it missed 76 measured coefficients by 24 μV/K in the median, and nine in ten by under 100."}, "notes": ["Each mass is that of one parabolic band with as many holes and the same conductivity or Seebeck coefficient. Those are of the holes alone, and count the undoped crystal's own among them.", "The values without an axis are for grains of all orientations side by side.", "While one sign of carrier conducts, the coefficient depends on how the relaxation time changes with energy, and not on its length. The second set of values has scattering in proportion to the density of states, which in doped crystals missed measurements by more, nearly always falling short, and sometimes had the wrong sign.", "Doping only moves the Fermi level in the static crystal's bands, which is crude at 10²¹ per cm³. Phonon drag and polarons are left out, and whether the crystal can be so doped or so heated isn't calculated."], "caution": "Some of these results are doubtful; see the notes after them.", "values": {"net_doping_per_cm3": [1e+18, 1e+19, 1e+20, 1e+21], "seebeck_coefficient_microvolt_per_K": {"300 K": [360, 194, 81, 30], "600 K": [490, 307, 146, 58], "900 K": [69, 362, 200, 84]}, "seebeck_coefficient_with_scattering_by_density_of_states_microvolt_per_K": {"300 K": [260, 99, 38, 7], "600 K": [382, 204, 75, 12], "900 K": [-40, 255, 113, 21]}, "seebeck_coefficient_by_axis_microvolt_per_K": {"a": {"300 K": [352, 186, 79, 30], "600 K": [480, 300, 142, 58], "900 K": [-14, 351, 196, 85]}, "c": {"300 K": [397, 222, 88, 29], "600 K": [523, 329, 159, 57], "900 K": [536, 395, 213, 81]}}, "conductivity_over_relaxation_time_1e18_per_ohm_m_s": {"300 K": [0.085, 0.77, 6.6, 46], "600 K": [0.07, 0.68, 6.2, 45], "900 K": [0.15, 0.63, 5.7, 44]}, "conductivity_over_relaxation_time_by_axis_1e18_per_ohm_m_s": {"a": {"300 K": [0.1, 0.92, 7.4, 48], "600 K": [0.082, 0.78, 6.9, 47], "900 K": [0.19, 0.7, 6.3, 46]}, "c": {"300 K": [0.046, 0.46, 4.9, 42], "600 K": [0.048, 0.48, 4.8, 41], "900 K": [0.068, 0.47, 4.6, 39]}}, "undoped_seebeck_coefficient_microvolt_per_K": {"300 K": -431, "600 K": -278, "900 K": -207}, "undoped_seebeck_coefficient_with_scattering_by_density_of_states_microvolt_per_K": {"300 K": -6, "600 K": -272, "900 K": -256}, "undoped_seebeck_coefficient_by_axis_microvolt_per_K": {"a": {"300 K": -537, "600 K": -355, "900 K": -272}, "c": {"300 K": 1182, "600 K": 728, "900 K": 532}}, "undoped_conductivity_over_relaxation_time_1e18_per_ohm_m_s": {"300 K": 9.1e-06, "600 K": 0.012, "900 K": 0.16}, "undoped_conductivity_over_relaxation_time_by_axis_1e18_per_ohm_m_s": {"a": {"300 K": 1.3e-05, "600 K": 0.016, "900 K": 0.23}, "c": {"300 K": 1.7e-06, "600 K": 0.0025, "900 K": 0.039}}, "undoped_carriers_of_each_sign_per_cm3": {"300 K": 35000000000000.0, "600 K": 5e+16, "900 K": 7.9e+17}, "fermi_level_below_the_valence_band_top_eV": {"300 K": [-0.04, 0.04, 0.16, 0.48], "600 K": [-0.15, -0.02, 0.14, 0.47], "900 K": [-0.26, -0.11, 0.1, 0.45]}, "conductivity_mass_in_electron_masses": {"300 K": [0.33, 0.37, 0.43, 0.61], "600 K": [0.4, 0.41, 0.46, 0.62], "900 K": [0.45, 0.46, 0.49, 0.64]}, "seebeck_mass_in_electron_masses": {"300 K": [0.35, 0.42, 0.61, 0.99], "600 K": [0.52, 0.54, 0.64, 0.98], "900 K": [0.62, 0.63, 0.69, 0.98]}, "highest_power_factor_over_relaxation_time_1e10_W_per_m_K2_s": {"300 K": null, "600 K": null, "900 K": 31}, "doping_at_that_power_factor_per_cm3": {"300 K": null, "600 K": null, "900 K": 9e+20}, "seebeck_coefficient_at_that_power_factor_microvolt_per_K": {"300 K": null, "600 K": null, "900 K": 88}, "with_a_coefficient_of_at_least_100_microvolt_per_K": {"highest_power_factor_over_relaxation_time_1e10_W_per_m_K2_s": {"300 K": 4.4, "600 K": 14, "900 K": 31}, "doping_at_that_power_factor_per_cm3": {"300 K": 6e+19, "600 K": 2e+20, "900 K": 6e+20}, "seebeck_coefficient_at_that_power_factor_microvolt_per_K": {"300 K": 101, "600 K": 101, "900 K": 101}}, "gap_of_these_bands_eV": 0.63}, "structure": {"cell": {"a": 4.214, "c": 7.271}, "sites": [["Sr", "1a", 0, 0, 0], ["Zn", "2d", "1/3", "2/3", 0.3713], ["As", "2d", "1/3", "2/3", 0.7278]], "relaxed_in": "r²SCAN", "starting_structure": "a calculated one from the Materials Project"}, "ground_state": {"method": "r²SCAN", "program": "dft", "energy_above_hull_meV_per_atom": 0, "magnetic_order": "none"}, "notes_on_the_results": {"notes": ["The undoped crystal's own electrons and holes change the coefficient by 10 μV/K or more up to 10¹⁹ per cm³ at 900 K, and the second set's often at heavier doping and lower temperature too. Those values hang on the gap, and on giving electrons and holes the same relaxation time. r²SCAN usually makes a gap too narrow. HSE06 gives these bands a gap of 1.05 eV.", "The bands have a gap of 0.63 eV, against a gap of 0.72 eV without spin–orbit coupling.", "Within 0.3 eV of their top, the valence bands have maxima at Γ (one valley) and at Γ (one valley, 0.08 eV lower).", "The sums count the calculated bands' states within 1.2 eV of the band edges, with BoltzTraP2's limit on the Fermi function's argument (fd._FD_XMAX) set to 60. For the second set, our script finds the mean squared velocity at each energy in bins of 0.005 meV, on up to eight randomly shifted k-meshes.", "BoltzTraP2 interpolated the bands from 186 k-points that symmetry leaves distinct, and misses further points near the edges by about 2 meV. As a check, the sums were repeated with those further points in the interpolation, with other random shifts. That changes the given tables of Seebeck coefficients and conductivities by 8% or less, with a coefficient's size taken as at least 86 μV/K and at most 500. Any that it changes by over 10%, or doesn't give, is null, as is an axis's coefficient wherever its conductivity is. So is any mass or power factor that rests on one, or itself changes by over 10%, or whose best doping isn't settled.", "The undoped values hang on the gap, and the coefficient above all on the assumption that electrons and holes have the same relaxation time. At 300 and 600 K they hold only for a perfect crystal, since a real one's defects can outnumber so few carriers.", "The highest power factor is sought among the dopings of 10¹⁷ to 10²¹ per cm³ that give the coefficient the carriers' own sign, and leave the Fermi level within 0.5 eV of the gap. At 900 K its coefficient is under 100 μV/K in size, so the carriers' own conduction of heat would leave a poor thermoelectric.", "The remaining notes are on the crystal's structure and ground state.", "Learned potentials relaxed some other structures of this formula and put them higher, and DFT didn't calculate them, so one may still be lower.", "At its size, the gap in r²SCAN is typically 20 to 40% too narrow, by our tests, and can be under half the real one."]}, "run_times": {"this_property": ["r²SCAN+SOC single point with band energies, 3 runs (5 atoms, 196 k-points): from 8 s (bands at 44 k-points) to 11 s (bands at 79 k-points) on 16 vCPUs (AMD EPYC), summing to 27 s.", "r²SCAN+SOC single point with band energies (5 atoms, 196 k-points, bands at 31 k-points): 15 s on 4 vCPUs (AMD EPYC).", "BoltzTraP2, band interpolation and Boltzmann transport, 2 runs (5 atoms, 6 bands): 21 s (186 irreducible k-points) and 24 s (214 irreducible k-points) on 4 vCPUs (AMD EPYC).", "BoltzTraP2, band interpolation and search for valleys (5 atoms, 6 bands, 186 irreducible k-points): 26 s on 4 vCPUs (Intel Xeon).", "Together these used 13 vCPU-minutes."]}}